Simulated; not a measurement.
{"material": "amorphous Al₀.₈La₀.₂O₁.₂₉N₀.₁₄ on GaN", "family": "amorphous insulators on GaN and silicon carbide", "design": {"channel": "GaN", "host": "Al", "guest": "La", "share": 0.2, "nitrogen": 0.1}, "what": "one periodic stack of amorphous Al₀.₈La₀.₂O₁.₂₉N₀.₁₄ and GaN(0001), with two interfaces", "formula": "Al40Ga120La10H18N128O72", "method": "Quenched from the melt with the learned potential PET-MAD, and partly relaxed in r²SCAN with the channel's inner planes held. The barriers use this stack's line-up, HSE06 edges for the channel, and dielectric-dependent PBE0 edges for the vibrating glass. The channel is two mirrored halves, whose backs are capped with hydrogen and face each other across a gap.", "check_against_measurements": {"summary": "Barriers for holes were compared with 18 photoemission values from three groups, mostly of simple oxides on GaN. A change of insulator within one group's values was 0.63 eV off, against 1.03 eV for predicting no change, but among the metal oxides alone it was hardly better than predicting no change. Barriers for electrons failed the same check (1.6 eV off, no better than no change), and oxynitrides, the interface's own dipole and the other properties are unchecked.", "properties": {"barrier for holes": {"bar": "missed, with an error in a change of 0.63 eV, where 0.5 was allowed and predicting no change gives 1.03", "least_change_taken_as_resolved": "0.65 eV"}}, "failed": {"barrier for electrons": "an error in a change of 1.63 eV, against a bar of 0.50 and 1.60 for predicting no change"}}, "known_limit": "Against 12 measured cases on GaN and SiC, ten of this method's conduction edges were within about 0.8 eV, as often high as low. MgO's was about 3 eV too low, and that of an oxide of Al and Ti 1.5 eV too high. So a change in the barrier for electrons between insulators was no better than predicting none.", "caveats": ["By our own rule, a cell is partly crystallised if its cations' strongest Bragg peak is over half a perfect crystal's. Glassy ones have 0.15 to 0.4 of it, and some lie between.", "The hybrid's gaps of these glasses can miss those of real films by about 2 eV either way. Silica's is 9.9 eV against a measured 8.9 (Afanas'ev and Stesmans, 2000), and MgO's barriers on GaN are 2.3 eV for holes and 0.1 for electrons, against a measured 1.2 and 2.8 (Supardan and colleagues, 2019)."], "against_photoemission": "This very pair wasn't compared. In the check's Al₂O₃ on GaN, the insulator's conduction edge over the channel's valence edge is 0.13 eV above the median of 3 series of measurements (whose values span 0.8 eV), and the barrier for holes is within 0.1 eV of the median of 2 series of measurements (whose values span 0.8 eV). Nitrogen moves the valence edge, and this design may miss by another amount.", "quench_ps": 13.8, "partly_crystallised": false, "strongest_bragg_peak_of_the_cations": 0.163, "barriers_ev": {"electrons": 1.67, "holes": 1.215}, "r2scan_gap_at_one_k_point_ev": 0.056, "largest_force_left_ev_angstrom": 0.449, "structure_from_learned_potential": {"lattice_angstrom": [[9.567, 5.524, 0.0], [-9.567, 5.524, 0.0], [0.0, 0.0, 46.438]], "sites_fractional": [["Ga", 0.993, 0.4894, 0.6062], ["Ga", 0.1679, 0.836, 0.6035], ["Ga", 0.0031, 0.0015, 0.6053], ["Ga", 0.1633, 0.3334, 0.6031], ["Ga", 0.3305, 0.6655, 0.6014], ["Ga", 0.3324, 0.1684, 0.6038], ["Ga", 0.496, 0.4985, 0.6005], ["Ga", 0.6627, 0.8311, 0.6006], ["Ga", 0.4999, 0.9972, 0.6034], ["Ga", 0.6636, 0.3285, 0.6046], ["Ga", 0.8288, 0.666, 0.6014], ["Ga", 0.8295, 0.1597, 0.6055], ["N", 0.1584, 0.6622, 0.5921], ["N", 0.3348, 0.0021, 0.5904], ["N", 0.1659, 0.1664, 0.5906], ["N", 0.3306, 0.5002, 0.5887], ["N", 0.4964, 0.8312, 0.5887], ["N", 0.4991, 0.332, 0.5905], ["N", 0.6639, 0.665, 0.5887], ["N", 0.8354, 0.9972, 0.5908], ["N", 0.6654, 0.1636, 0.5907], ["N", 0.8315, 0.4983, 0.5912], ["N", 0.9994, 0.8336, 0.5917], ["N", 0.9929, 0.3276, 0.5907], ["Ga", 0.1646, 0.6655, 0.5484], ["Ga", 0.3343, 0.0007, 0.548], ["Ga", 0.1666, 0.1667, 0.5481], ["Ga", 0.3326, 0.4998, 0.547], ["Ga", 0.4993, 0.8335, 0.547], ["Ga", 0.5001, 0.3325, 0.5478], ["Ga", 0.6662, 0.6665, 0.5468], ["Ga", 0.8348, 0.0008, 0.5481], ["Ga", 0.6668, 0.1661, 0.5483], ["Ga", 0.8335, 0.499, 0.5484], ["Ga", 0.0004, 0.8344, 0.5481], ["Ga", 0.9988, 0.3328, 0.5484], ["N", 0.0, 0.5, 0.5345], ["N", 0.1667, 0.8333, 0.5345], ["N", 0.0, 0.0, 0.5345], ["N", 0.1667, 0.3333, 0.5345], ["N", 0.3333, 0.6667, 0.5345], ["N", 0.3333, 0.1667, 0.5345], ["N", 0.5, 0.5, 0.5345], ["N", 0.6667, 0.8333, 0.5345], ["N", 0.5, 0.0, 0.5345], ["N", 0.6667, 0.3333, 0.5345], ["N", 0.8333, 0.6667, 0.5345], ["N", 0.8333, 0.1667, 0.5345], ["Ga", 0.0, 0.5, 0.4923], ["Ga", 0.1667, 0.8333, 0.4923], ["Ga", 0.0, 0.0, 0.4923], ["Ga", 0.1667, 0.3333, 0.4923], ["Ga", 0.3333, 0.6667, 0.4923], ["Ga", 0.3333, 0.1667, 0.4923], ["Ga", 0.5, 0.5, 0.4923], ["Ga", 0.6667, 0.8333, 0.4923], ["Ga", 0.5, 0.0, 0.4923], ["Ga", 0.6667, 0.3333, 0.4923], ["Ga", 0.8333, 0.6667, 0.4923], ["Ga", 0.8333, 0.1667, 0.4923], ["N", 0.1667, 0.6667, 0.4786], ["N", 0.3333, 1.0, 0.4786], ["N", 0.1667, 0.1667, 0.4786], ["N", 0.3333, 0.5, 0.4786], ["N", 0.5, 0.8333, 0.4786], ["N", 0.5, 0.3333, 0.4786], ["N", 0.6667, 0.6667, 0.4786], ["N", 0.8333, 1.0, 0.4786], ["N", 0.6667, 0.1667, 0.4786], ["N", 0.8333, 0.5, 0.4786], ["N", 0.0, 0.8333, 0.4786], ["N", 1.0, 0.3333, 0.4786], ["Ga", 0.1667, 0.6667, 0.4364], ["Ga", 0.3333, 1.0, 0.4364], ["Ga", 0.1667, 0.1667, 0.4364], ["Ga", 0.3333, 0.5, 0.4364], ["Ga", 0.5, 0.8333, 0.4364], ["Ga", 0.5, 0.3333, 0.4364], ["Ga", 0.6667, 0.6667, 0.4364], ["Ga", 0.8333, 1.0, 0.4364], ["Ga", 0.6667, 0.1667, 0.4364], ["Ga", 0.8333, 0.5, 0.4364], ["Ga", 0.0, 0.8333, 0.4364], ["Ga", 1.0, 0.3333, 0.4364], ["N", 0.0, 0.5, 0.4226], ["N", 0.1667, 0.8333, 0.4226], ["N", 0.0, 0.0, 0.4226], ["N", 0.1667, 0.3333, 0.4226], ["N", 0.3333, 0.6667, 0.4226], ["N", 0.3333, 0.1667, 0.4226], ["N", 0.5, 0.5, 0.4226], ["N", 0.6667, 0.8333, 0.4226], ["N", 0.5, 0.0, 0.4226], ["N", 0.6667, 0.3333, 0.4226], ["N", 0.8333, 0.6667, 0.4226], ["N", 0.8333, 0.1667, 0.4226], ["Ga", 0.0, 0.5, 0.3805], ["Ga", 0.1667, 0.8333, 0.3805], ["Ga", 0.0, 0.0, 0.3805], ["Ga", 0.1667, 0.3333, 0.3805], ["Ga", 0.3333, 0.6667, 0.3805], ["Ga", 0.3333, 0.1667, 0.3805], ["Ga", 0.5, 0.5, 0.3805], ["Ga", 0.6667, 0.8333, 0.3805], ["Ga", 0.5, 0.0, 0.3805], ["Ga", 0.6667, 0.3333, 0.3805], ["Ga", 0.8333, 0.6667, 0.3805], ["Ga", 0.8333, 0.1667, 0.3805], ["N", 0.1667, 0.6667, 0.3667], ["N", 0.3333, 1.0, 0.3667], ["N", 0.1667, 0.1667, 0.3667], ["N", 0.3333, 0.5, 0.3667], ["N", 0.5, 0.8333, 0.3667], ["N", 0.5, 0.3333, 0.3667], ["N", 0.6667, 0.6667, 0.3667], ["N", 0.8333, 1.0, 0.3667], ["N", 0.6667, 0.1667, 0.3667], ["N", 0.8333, 0.5, 0.3667], ["N", 0.0, 0.8333, 0.3667], ["N", 1.0, 0.3333, 0.3667], ["H", 0.3333, 1.0, 0.3447], ["H", 0.1667, 0.1667, 0.3447], ["H", 0.3333, 0.5, 0.3447], ["H", 0.5, 0.8333, 0.3447], ["H", 0.6667, 0.6667, 0.3447], ["H", 0.6667, 0.1667, 0.3447], ["H", 0.8333, 0.5, 0.3447], ["H", 0.0, 0.8333, 0.3447], ["H", 1.0, 0.3333, 0.3447], ["Ga", 0.0031, 0.4941, 0.9988], ["Ga", 0.1729, 0.837, 0.0013], ["Ga", 0.9994, 0.9984, 0.9976], ["Ga", 0.1716, 0.3305, 0.004], ["Ga", 0.3359, 0.6656, 0.0073], ["Ga", 0.3373, 0.1671, 0.0035], ["Ga", 0.506, 0.5017, 0.9991], ["Ga", 0.6681, 0.8274, 0.9989], ["Ga", 0.5016, 1.0, 0.9982], ["Ga", 0.6662, 0.3303, 0.0084], ["Ga", 0.8332, 0.663, 0.9985], ["Ga", 0.8386, 0.1655, 0.9999], ["N", 0.1661, 0.6634, 0.0131], ["N", 0.3394, 0.0001, 0.0156], ["N", 0.1658, 0.1602, 0.0147], ["N", 0.3406, 0.5009, 0.0148], ["N", 0.5037, 0.8341, 0.013], ["N", 0.5036, 0.3378, 0.0157], ["N", 0.6705, 0.665, 0.014], ["N", 0.8318, 0.9963, 0.0131], ["N", 0.67, 0.164, 0.0134], ["N", 0.8377, 0.4983, 0.0128], ["N", 0.9998, 0.8297, 0.0125], ["N", 0.0024, 0.3319, 0.0149], ["Ga", 0.1651, 0.6664, 0.0566], ["Ga", 0.3343, 0.9998, 0.0567], ["Ga", 0.1652, 0.1641, 0.0565], ["Ga", 0.3347, 0.499, 0.0573], ["Ga", 0.5028, 0.8356, 0.0563], ["Ga", 0.4989, 0.3344, 0.0576], ["Ga", 0.6673, 0.6667, 0.0558], ["Ga", 0.8338, 0.9992, 0.0554], ["Ga", 0.6671, 0.1641, 0.0566], ["Ga", 0.8359, 0.5024, 0.0564], ["Ga", 0.9996, 0.8337, 0.0552], ["Ga", 0.9996, 0.333, 0.0565], ["N", 0.0, 0.5, 0.0697], ["N", 0.1667, 0.8333, 0.0697], ["N", 0.0, 0.0, 0.0697], ["N", 0.1667, 0.3333, 0.0697], ["N", 0.3333, 0.6667, 0.0697], ["N", 0.3333, 0.1667, 0.0697], ["N", 0.5, 0.5, 0.0697], ["N", 0.6667, 0.8333, 0.0697], ["N", 0.5, 0.0, 0.0697], ["N", 0.6667, 0.3333, 0.0697], ["N", 0.8333, 0.6667, 0.0697], ["N", 0.8333, 0.1667, 0.0697], ["Ga", 0.0, 0.5, 0.1119], ["Ga", 0.1667, 0.8333, 0.1119], ["Ga", 0.0, 0.0, 0.1119], ["Ga", 0.1667, 0.3333, 0.1119], ["Ga", 0.3333, 0.6667, 0.1119], ["Ga", 0.3333, 0.1667, 0.1119], ["Ga", 0.5, 0.5, 0.1119], ["Ga", 0.6667, 0.8333, 0.1119], ["Ga", 0.5, 0.0, 0.1119], ["Ga", 0.6667, 0.3333, 0.1119], ["Ga", 0.8333, 0.6667, 0.1119], ["Ga", 0.8333, 0.1667, 0.1119], ["N", 0.1667, 0.6667, 0.1256], ["N", 0.3333, 1.0, 0.1256], ["N", 0.1667, 0.1667, 0.1256], ["N", 0.3333, 0.5, 0.1256], ["N", 0.5, 0.8333, 0.1256], ["N", 0.5, 0.3333, 0.1256], ["N", 0.6667, 0.6667, 0.1256], ["N", 0.8333, 1.0, 0.1256], ["N", 0.6667, 0.1667, 0.1256], ["N", 0.8333, 0.5, 0.1256], ["N", 0.0, 0.8333, 0.1256], ["N", 1.0, 0.3333, 0.1256], ["Ga", 0.1667, 0.6667, 0.1678], ["Ga", 0.3333, 1.0, 0.1678], ["Ga", 0.1667, 0.1667, 0.1678], ["Ga", 0.3333, 0.5, 0.1678], ["Ga", 0.5, 0.8333, 0.1678], ["Ga", 0.5, 0.3333, 0.1678], ["Ga", 0.6667, 0.6667, 0.1678], ["Ga", 0.8333, 1.0, 0.1678], ["Ga", 0.6667, 0.1667, 0.1678], ["Ga", 0.8333, 0.5, 0.1678], ["Ga", 0.0, 0.8333, 0.1678], ["Ga", 1.0, 0.3333, 0.1678], ["N", 0.0, 0.5, 0.1816], ["N", 0.1667, 0.8333, 0.1816], ["N", 0.0, 0.0, 0.1816], ["N", 0.1667, 0.3333, 0.1816], ["N", 0.3333, 0.6667, 0.1816], ["N", 0.3333, 0.1667, 0.1816], ["N", 0.5, 0.5, 0.1816], ["N", 0.6667, 0.8333, 0.1816], ["N", 0.5, 0.0, 0.1816], ["N", 0.6667, 0.3333, 0.1816], ["N", 0.8333, 0.6667, 0.1816], ["N", 0.8333, 0.1667, 0.1816], ["Ga", 0.0, 0.5, 0.2237], ["Ga", 0.1667, 0.8333, 0.2237], ["Ga", 0.0, 0.0, 0.2237], ["Ga", 0.1667, 0.3333, 0.2237], ["Ga", 0.3333, 0.6667, 0.2237], ["Ga", 0.3333, 0.1667, 0.2237], ["Ga", 0.5, 0.5, 0.2237], ["Ga", 0.6667, 0.8333, 0.2237], ["Ga", 0.5, 0.0, 0.2237], ["Ga", 0.6667, 0.3333, 0.2237], ["Ga", 0.8333, 0.6667, 0.2237], ["Ga", 0.8333, 0.1667, 0.2237], ["N", 0.1667, 0.6667, 0.2375], ["N", 0.3333, 1.0, 0.2375], ["N", 0.1667, 0.1667, 0.2375], ["N", 0.3333, 0.5, 0.2375], ["N", 0.5, 0.8333, 0.2375], ["N", 0.5, 0.3333, 0.2375], ["N", 0.6667, 0.6667, 0.2375], ["N", 0.8333, 1.0, 0.2375], ["N", 0.6667, 0.1667, 0.2375], ["N", 0.8333, 0.5, 0.2375], ["N", 0.0, 0.8333, 0.2375], ["N", 1.0, 0.3333, 0.2375], ["H", 0.3333, 1.0, 0.2595], ["H", 0.1667, 0.1667, 0.2595], ["H", 0.3333, 0.5, 0.2595], ["H", 0.5, 0.8333, 0.2595], ["H", 0.6667, 0.6667, 0.2595], ["H", 0.6667, 0.1667, 0.2595], ["H", 0.8333, 0.5, 0.2595], ["H", 0.0, 0.8333, 0.2595], ["H", 1.0, 0.3333, 0.2595], ["O", 0.7308, 0.6718, 0.7833], ["Al", 0.3324, 0.8225, 0.657], ["Al", 0.8157, 0.5113, 0.6557], ["O", 0.3251, 0.6657, 0.6429], ["Al", 0.3234, 0.6411, 0.7763], ["Al", 0.1542, 0.4531, 0.889], ["O", 0.2068, 0.8741, 0.644], ["N", 0.4076, 0.9446, 0.7341], ["O", 0.3302, 0.5066, 0.9011], ["Al", 0.4911, 0.6019, 0.8828], ["Al", 0.5965, 0.2319, 0.7756], ["O", 0.1935, 0.9882, 0.7005], ["O", 0.6988, 0.2679, 0.8453], ["O", 0.3353, 0.505, 0.691], ["O", 0.2586, 0.2281, 0.8235], ["O", 0.2327, 0.4847, 0.7956], ["O", 0.6993, 0.9387, 0.8256], ["La", 0.132, 0.5199, 0.7051], ["O", 0.6566, 0.7979, 0.9594], ["Al", 0.7719, 0.2402, 0.8771], ["Al", 0.353, 0.0288, 0.9502], ["O", 0.3247, 0.241, 0.8794], ["Al", 0.5372, 0.8991, 0.8081], ["Al", 0.328, 0.5077, 0.6536], ["O", 0.6841, 0.2442, 0.908], ["O", 0.5526, 0.2422, 0.7386], ["N", 0.6671, 0.3303, 0.6462], ["La", 0.0309, 0.8534, 0.9302], ["La", 0.9422, 0.0391, 0.8428], ["O", 0.5192, 0.3018, 0.7975], ["Al", 0.1426, 0.7647, 0.8019], ["O", 0.8204, 0.5615, 0.8169], ["O", 0.7808, 0.3567, 0.783], ["N", 0.0118, 0.6872, 0.7709], ["Al", 0.3098, 0.3467, 0.8525], ["O", 0.6345, 0.8257, 0.7385], ["Al", 0.5589, 0.0857, 0.7092], ["O", 0.8663, 0.1814, 0.9602], ["O", 0.4981, 0.013, 0.9592], ["O", 0.811, 0.6355, 0.9583], ["Al", 0.4704, 0.82, 0.7259], ["O", 0.8503, 0.5423, 0.6923], ["La", 0.8907, 0.2042, 0.763], ["La", 0.0428, 0.9305, 0.7652], ["Al", 0.775, 0.6819, 0.8858], ["O", 0.2661, 0.0465, 0.9204], ["O", 0.2358, 0.95, 0.8007], ["Al", 0.2731, 0.7994, 0.8595], ["O", 0.9801, 0.9887, 0.9583], ["O", 0.4886, 0.5195, 0.6413], ["N", 0.8131, 0.1307, 0.6467], ["O", 0.7631, 0.5126, 0.7415], ["O", 0.5525, 0.3969, 0.6936], ["O", 0.1564, 0.3691, 0.855], ["O", 0.5759, 0.7855, 0.8867], ["Al", 0.4652, 0.4847, 0.7103], ["Al", 0.9452, 0.0948, 0.6667], ["O", 0.3737, 0.1854, 0.9653], ["Al", 0.7408, 0.8211, 0.71], ["O", 0.8711, 0.799, 0.725], ["O", 0.8015, 0.9537, 0.6847], ["O", 0.0413, 0.9991, 0.8852], ["O", 0.7897, 0.6459, 0.6424], ["Al", 0.6017, 0.691, 0.7652], ["Al", 0.8054, 0.7179, 0.819], ["O", 0.6501, 0.8128, 0.6409], ["O", 0.5034, 0.7379, 0.7881], ["O", 0.3091, 0.2843, 0.7221], ["Al", 0.8078, 0.3945, 0.821], ["La", 0.8173, 0.4436, 0.9259], ["N", 0.7381, 0.2447, 0.7019], ["La", 0.4352, 0.1191, 0.8344], ["O", 0.6117, 0.5613, 0.9048], ["Al", 0.0966, 0.3916, 0.8207], ["O", 0.6202, 0.6616, 0.6926], ["Al", 0.7909, 0.2706, 0.6631], ["O", 0.0726, 0.314, 0.9142], ["Al", 0.8185, 0.5567, 0.7773], ["Al", 0.2272, 0.856, 0.7178], ["O", 0.9009, 0.6244, 0.8865], ["Al", 0.8959, 0.6571, 0.7218], ["Al", 0.3623, 0.9657, 0.7723], ["O", 0.9401, 0.455, 0.6473], ["O", 0.1806, 0.3425, 0.9652], ["Al", 0.0094, 0.5726, 0.8632], ["O", 0.271, 0.9551, 0.868], ["O", 0.4578, 0.5096, 0.8504], ["O", 0.497, 0.5303, 0.7476], ["O", 0.7679, 0.7472, 0.8531], ["N", 0.0689, 0.7174, 0.7392], ["O", 0.0939, 0.3669, 0.74], ["O", 0.7592, 0.071, 0.8768], ["Al", 0.6681, 0.6553, 0.9419], ["O", 0.3363, 0.1734, 0.6455], ["O", 0.0217, 0.1111, 0.7473], ["Al", 0.2202, 0.061, 0.8853], ["O", 0.9989, 0.4666, 0.9589], ["O", 0.2034, 0.8689, 0.9628], ["O", 0.0519, 0.2243, 0.6898], ["O", 0.113, 0.7187, 0.8381], ["O", 0.5552, 0.926, 0.6939], ["O", 0.1781, 0.3684, 0.6411], ["Al", 0.6122, 0.9116, 0.8604], ["Al", 0.4997, 0.2667, 0.6651], ["N", 0.4486, 0.8856, 0.8436], ["O", 0.0386, 0.0199, 0.6473], ["La", 0.3429, 0.3264, 0.7804], ["O", 0.5193, 0.5074, 0.9596], ["N", 0.5414, 0.0554, 0.7892], ["O", 0.1792, 0.631, 0.8804], ["O", 0.9362, 0.4052, 0.8837], ["O", 0.4988, 0.9566, 0.6432], ["O", 0.4462, 0.1276, 0.6897], ["O", 0.25, 0.7596, 0.6902], ["La", 0.7763, 0.9863, 0.9274], ["Al", 0.6449, 0.6625, 0.6553], ["O", 0.3338, 0.6558, 0.7381], ["Al", 0.1916, 0.0139, 0.6617], ["Al", 0.1291, 0.2414, 0.7223], ["Al", 0.6897, 0.3787, 0.7145], ["O", 0.9807, 0.2244, 0.8062], ["O", 0.2922, 0.0829, 0.7561], ["La", 0.3303, 0.3267, 0.9302], ["Al", 0.0298, 0.3259, 0.9493], ["Al", 0.3592, 0.1503, 0.7217], ["O", 0.2931, 0.7752, 0.7861], ["Al", 0.6585, 0.9568, 0.6613], ["O", 0.9494, 0.8843, 0.811], ["O", 0.9835, 0.4566, 0.8301], ["O", 0.8055, 0.7931, 0.9159]]}, "structure_after_r2scan": {"lattice_angstrom": [[9.567, 5.524, 0.0], [-9.567, 5.524, 0.0], [0.0, 0.0, 46.438]], "sites_fractional": [["Ga", 0.9922, 0.4888, 0.6066], ["Ga", 0.1709, 0.8361, 0.605], ["Ga", 0.0024, 0.0008, 0.6057], ["Ga", 0.1632, 0.3347, 0.603], ["Ga", 0.3322, 0.6679, 0.6026], ["Ga", 0.3314, 0.1681, 0.6038], ["Ga", 0.4951, 0.4985, 0.6004], ["Ga", 0.6629, 0.8307, 0.6006], ["Ga", 0.4999, 0.9982, 0.6028], ["Ga", 0.6622, 0.328, 0.6045], ["Ga", 0.8295, 0.6655, 0.6017], ["Ga", 0.8288, 0.1587, 0.6053], ["N", 0.1593, 0.6622, 0.5925], ["N", 0.3342, 0.0024, 0.5901], ["N", 0.1648, 0.1664, 0.5907], ["N", 0.3309, 0.502, 0.5885], ["N", 0.4971, 0.8315, 0.5884], ["N", 0.4978, 0.332, 0.5902], ["N", 0.6644, 0.6645, 0.5886], ["N", 0.8355, 0.9963, 0.5905], ["N", 0.6658, 0.1644, 0.5901], ["N", 0.8311, 0.4979, 0.5909], ["N", 0.0012, 0.8334, 0.5921], ["N", 0.9924, 0.3277, 0.5905], ["Ga", 0.1647, 0.6656, 0.5489], ["Ga", 0.3338, 0.0005, 0.5481], ["Ga", 0.1664, 0.1667, 0.5483], ["Ga", 0.3325, 0.5003, 0.5471], ["Ga", 0.4992, 0.8331, 0.5471], ["Ga", 0.5, 0.3325, 0.5478], ["Ga", 0.6665, 0.6665, 0.5469], ["Ga", 0.8348, 0.0008, 0.5482], ["Ga", 0.6671, 0.1664, 0.5482], ["Ga", 0.8335, 0.4991, 0.5484], ["Ga", 0.0009, 0.8343, 0.5486], ["Ga", 0.9985, 0.3328, 0.5485], ["N", 0.0, 0.5, 0.5345], ["N", 0.1667, 0.8333, 0.5345], ["N", 0.0, 0.0, 0.5345], ["N", 0.1667, 0.3333, 0.5345], ["N", 0.3333, 0.6667, 0.5345], ["N", 0.3333, 0.1667, 0.5345], ["N", 0.5, 0.5, 0.5345], ["N", 0.6667, 0.8333, 0.5345], ["N", 0.5, 0.0, 0.5345], ["N", 0.6667, 0.3333, 0.5345], ["N", 0.8333, 0.6667, 0.5345], ["N", 0.8333, 0.1667, 0.5345], ["Ga", 0.0, 0.5, 0.4923], ["Ga", 0.1667, 0.8333, 0.4923], ["Ga", 0.0, 0.0, 0.4923], ["Ga", 0.1667, 0.3333, 0.4923], ["Ga", 0.3333, 0.6667, 0.4923], ["Ga", 0.3333, 0.1667, 0.4923], ["Ga", 0.5, 0.5, 0.4923], ["Ga", 0.6667, 0.8333, 0.4923], ["Ga", 0.5, 0.0, 0.4923], ["Ga", 0.6667, 0.3333, 0.4923], ["Ga", 0.8333, 0.6667, 0.4923], ["Ga", 0.8333, 0.1667, 0.4923], ["N", 0.1667, 0.6667, 0.4786], ["N", 0.3333, 1.0, 0.4786], ["N", 0.1667, 0.1667, 0.4786], ["N", 0.3333, 0.5, 0.4786], ["N", 0.5, 0.8333, 0.4786], ["N", 0.5, 0.3333, 0.4786], ["N", 0.6667, 0.6667, 0.4786], ["N", 0.8333, 1.0, 0.4786], ["N", 0.6667, 0.1667, 0.4786], ["N", 0.8333, 0.5, 0.4786], ["N", 0.0, 0.8333, 0.4786], ["N", 1.0, 0.3333, 0.4786], ["Ga", 0.1667, 0.6667, 0.4364], ["Ga", 0.3333, 1.0, 0.4364], ["Ga", 0.1667, 0.1667, 0.4364], ["Ga", 0.3333, 0.5, 0.4364], ["Ga", 0.5, 0.8333, 0.4364], ["Ga", 0.5, 0.3333, 0.4364], ["Ga", 0.6667, 0.6667, 0.4364], ["Ga", 0.8333, 1.0, 0.4364], ["Ga", 0.6667, 0.1667, 0.4364], ["Ga", 0.8333, 0.5, 0.4364], ["Ga", 0.0, 0.8333, 0.4364], ["Ga", 1.0, 0.3333, 0.4364], ["N", 0.0, 0.5, 0.4226], ["N", 0.1667, 0.8333, 0.4226], ["N", 0.0, 0.0, 0.4226], ["N", 0.1667, 0.3333, 0.4226], ["N", 0.3333, 0.6667, 0.4226], ["N", 0.3333, 0.1667, 0.4226], ["N", 0.5, 0.5, 0.4226], ["N", 0.6667, 0.8333, 0.4226], ["N", 0.5, 0.0, 0.4226], ["N", 0.6667, 0.3333, 0.4226], ["N", 0.8333, 0.6667, 0.4226], ["N", 0.8333, 0.1667, 0.4226], ["Ga", 0.0, 0.5, 0.3805], ["Ga", 0.1667, 0.8333, 0.3805], ["Ga", 0.0, 0.0, 0.3805], ["Ga", 0.1667, 0.3333, 0.3805], ["Ga", 0.3333, 0.6667, 0.3805], ["Ga", 0.3333, 0.1667, 0.3805], ["Ga", 0.5, 0.5, 0.3805], ["Ga", 0.6667, 0.8333, 0.3805], ["Ga", 0.5, 0.0, 0.3805], ["Ga", 0.6667, 0.3333, 0.3805], ["Ga", 0.8333, 0.6667, 0.3805], ["Ga", 0.8333, 0.1667, 0.3805], ["N", 0.1667, 0.6667, 0.3667], ["N", 0.3333, 1.0, 0.3667], ["N", 0.1667, 0.1667, 0.3667], ["N", 0.3333, 0.5, 0.3667], ["N", 0.5, 0.8333, 0.3667], ["N", 0.5, 0.3333, 0.3667], ["N", 0.6667, 0.6667, 0.3667], ["N", 0.8333, 1.0, 0.3667], ["N", 0.6667, 0.1667, 0.3667], ["N", 0.8333, 0.5, 0.3667], ["N", 0.0, 0.8333, 0.3667], ["N", 1.0, 0.3333, 0.3667], ["H", 0.3333, 1.0, 0.3447], ["H", 0.1667, 0.1667, 0.3447], ["H", 0.3333, 0.5, 0.3447], ["H", 0.5, 0.8333, 0.3447], ["H", 0.6667, 0.6667, 0.3447], ["H", 0.6667, 0.1667, 0.3447], ["H", 0.8333, 0.5, 0.3447], ["H", 0.0, 0.8333, 0.3447], ["H", 1.0, 0.3333, 0.3447], ["Ga", 1.0, 0.4972, 0.0001], ["Ga", 0.1722, 0.8386, 0.0012], ["Ga", 0.0038, 0.0052, 0.9997], ["Ga", 0.1715, 0.3328, 0.0017], ["Ga", 0.3362, 0.6679, 0.0065], ["Ga", 0.3423, 0.1726, 0.004], ["Ga", 0.5092, 0.5045, 0.9999], ["Ga", 0.6688, 0.8322, 0.0001], ["Ga", 0.5046, 0.0034, 0.999], ["Ga", 0.6688, 0.3352, 0.9954], ["Ga", 0.835, 0.6657, 0.9991], ["Ga", 0.8371, 0.1682, 0.9995], ["N", 0.1677, 0.6665, 0.0133], ["N", 0.3402, 0.0019, 0.0153], ["N", 0.1715, 0.1683, 0.0151], ["N", 0.3394, 0.5024, 0.014], ["N", 0.5028, 0.8357, 0.0137], ["N", 0.5085, 0.3415, 0.015], ["N", 0.6724, 0.6697, 0.0143], ["N", 0.8335, 0.0005, 0.0136], ["N", 0.6704, 0.1675, 0.0129], ["N", 0.8388, 0.5035, 0.0136], ["N", 0.0018, 0.8343, 0.0131], ["N", 0.0039, 0.3333, 0.0144], ["Ga", 0.1647, 0.6663, 0.0563], ["Ga", 0.3347, 0.0002, 0.0565], ["Ga", 0.1667, 0.1661, 0.0564], ["Ga", 0.3345, 0.4987, 0.0566], ["Ga", 0.5024, 0.8361, 0.0563], ["Ga", 0.5028, 0.3353, 0.0561], ["Ga", 0.6678, 0.6669, 0.0559], ["Ga", 0.8335, 0.0005, 0.0554], ["Ga", 0.6673, 0.1678, 0.055], ["Ga", 0.8327, 0.4999, 0.0553], ["Ga", 0.9991, 0.833, 0.0553], ["Ga", 0.9997, 0.3329, 0.056], ["N", 0.0, 0.5, 0.0697], ["N", 0.1667, 0.8333, 0.0697], ["N", 0.0, 0.0, 0.0697], ["N", 0.1667, 0.3333, 0.0697], ["N", 0.3333, 0.6667, 0.0697], ["N", 0.3333, 0.1667, 0.0697], ["N", 0.5, 0.5, 0.0697], ["N", 0.6667, 0.8333, 0.0697], ["N", 0.5, 0.0, 0.0697], ["N", 0.6667, 0.3333, 0.0697], ["N", 0.8333, 0.6667, 0.0697], ["N", 0.8333, 0.1667, 0.0697], ["Ga", 0.0, 0.5, 0.1119], ["Ga", 0.1667, 0.8333, 0.1119], ["Ga", 0.0, 0.0, 0.1119], ["Ga", 0.1667, 0.3333, 0.1119], ["Ga", 0.3333, 0.6667, 0.1119], ["Ga", 0.3333, 0.1667, 0.1119], ["Ga", 0.5, 0.5, 0.1119], ["Ga", 0.6667, 0.8333, 0.1119], ["Ga", 0.5, 0.0, 0.1119], ["Ga", 0.6667, 0.3333, 0.1119], ["Ga", 0.8333, 0.6667, 0.1119], ["Ga", 0.8333, 0.1667, 0.1119], ["N", 0.1667, 0.6667, 0.1256], ["N", 0.3333, 1.0, 0.1256], ["N", 0.1667, 0.1667, 0.1256], ["N", 0.3333, 0.5, 0.1256], ["N", 0.5, 0.8333, 0.1256], ["N", 0.5, 0.3333, 0.1256], ["N", 0.6667, 0.6667, 0.1256], ["N", 0.8333, 1.0, 0.1256], ["N", 0.6667, 0.1667, 0.1256], ["N", 0.8333, 0.5, 0.1256], ["N", 0.0, 0.8333, 0.1256], ["N", 1.0, 0.3333, 0.1256], ["Ga", 0.1667, 0.6667, 0.1678], ["Ga", 0.3333, 1.0, 0.1678], ["Ga", 0.1667, 0.1667, 0.1678], ["Ga", 0.3333, 0.5, 0.1678], ["Ga", 0.5, 0.8333, 0.1678], ["Ga", 0.5, 0.3333, 0.1678], ["Ga", 0.6667, 0.6667, 0.1678], ["Ga", 0.8333, 1.0, 0.1678], ["Ga", 0.6667, 0.1667, 0.1678], ["Ga", 0.8333, 0.5, 0.1678], ["Ga", 0.0, 0.8333, 0.1678], ["Ga", 1.0, 0.3333, 0.1678], ["N", 0.0, 0.5, 0.1816], ["N", 0.1667, 0.8333, 0.1816], ["N", 0.0, 0.0, 0.1816], ["N", 0.1667, 0.3333, 0.1816], ["N", 0.3333, 0.6667, 0.1816], ["N", 0.3333, 0.1667, 0.1816], ["N", 0.5, 0.5, 0.1816], ["N", 0.6667, 0.8333, 0.1816], ["N", 0.5, 0.0, 0.1816], ["N", 0.6667, 0.3333, 0.1816], ["N", 0.8333, 0.6667, 0.1816], ["N", 0.8333, 0.1667, 0.1816], ["Ga", 0.0, 0.5, 0.2237], ["Ga", 0.1667, 0.8333, 0.2237], ["Ga", 0.0, 0.0, 0.2237], ["Ga", 0.1667, 0.3333, 0.2237], ["Ga", 0.3333, 0.6667, 0.2237], ["Ga", 0.3333, 0.1667, 0.2237], ["Ga", 0.5, 0.5, 0.2237], ["Ga", 0.6667, 0.8333, 0.2237], ["Ga", 0.5, 0.0, 0.2237], ["Ga", 0.6667, 0.3333, 0.2237], ["Ga", 0.8333, 0.6667, 0.2237], ["Ga", 0.8333, 0.1667, 0.2237], ["N", 0.1667, 0.6667, 0.2375], ["N", 0.3333, 1.0, 0.2375], ["N", 0.1667, 0.1667, 0.2375], ["N", 0.3333, 0.5, 0.2375], ["N", 0.5, 0.8333, 0.2375], ["N", 0.5, 0.3333, 0.2375], ["N", 0.6667, 0.6667, 0.2375], ["N", 0.8333, 1.0, 0.2375], ["N", 0.6667, 0.1667, 0.2375], ["N", 0.8333, 0.5, 0.2375], ["N", 0.0, 0.8333, 0.2375], ["N", 1.0, 0.3333, 0.2375], ["H", 0.3333, 1.0, 0.2595], ["H", 0.1667, 0.1667, 0.2595], ["H", 0.3333, 0.5, 0.2595], ["H", 0.5, 0.8333, 0.2595], ["H", 0.6667, 0.6667, 0.2595], ["H", 0.6667, 0.1667, 0.2595], ["H", 0.8333, 0.5, 0.2595], ["H", 0.0, 0.8333, 0.2595], ["H", 1.0, 0.3333, 0.2595], ["O", 0.7118, 0.6572, 0.7843], ["Al", 0.3505, 0.8305, 0.6614], ["Al", 0.8086, 0.5051, 0.6565], ["O", 0.3351, 0.6727, 0.6436], ["Al", 0.3086, 0.6289, 0.7759], ["Al", 0.1719, 0.4745, 0.89], ["O", 0.2157, 0.8786, 0.6444], ["N", 0.391, 0.9299, 0.7331], ["O", 0.3336, 0.5109, 0.9042], ["Al", 0.4926, 0.6104, 0.8849], ["Al", 0.5866, 0.2206, 0.7747], ["O", 0.1775, 0.9767, 0.7002], ["O", 0.6759, 0.2468, 0.8425], ["O", 0.3302, 0.4999, 0.6908], ["O", 0.2722, 0.2371, 0.8254], ["O", 0.2305, 0.4717, 0.7951], ["O", 0.6873, 0.9312, 0.8245], ["La", 0.1184, 0.5089, 0.7048], ["O", 0.6462, 0.809, 0.9609], ["Al", 0.7499, 0.2366, 0.876], ["Al", 0.3503, 0.0221, 0.9506], ["O", 0.3326, 0.249, 0.8813], ["Al", 0.5267, 0.8914, 0.8068], ["Al", 0.3285, 0.5102, 0.6539], ["O", 0.6841, 0.2236, 0.9108], ["O", 0.5408, 0.2228, 0.7371], ["N", 0.6605, 0.3255, 0.6458], ["La", 0.0237, 0.8773, 0.9321], ["La", 0.9274, 0.0222, 0.8465], ["O", 0.5053, 0.2926, 0.7941], ["Al", 0.1228, 0.7483, 0.8021], ["O", 0.8087, 0.5537, 0.8183], ["O", 0.7667, 0.3495, 0.7839], ["N", 0.9917, 0.6762, 0.7709], ["Al", 0.319, 0.3548, 0.8544], ["O", 0.6166, 0.8128, 0.7372], ["Al", 0.541, 0.0806, 0.7109], ["O", 0.8594, 0.182, 0.9593], ["O", 0.4957, 0.9995, 0.9585], ["O", 0.8163, 0.6565, 0.9585], ["Al", 0.4527, 0.8047, 0.7255], ["O", 0.8391, 0.5318, 0.693], ["La", 0.8935, 0.2122, 0.7707], ["La", 0.0252, 0.9194, 0.7664], ["Al", 0.7778, 0.7023, 0.8893], ["O", 0.276, 0.0506, 0.9203], ["O", 0.2182, 0.935, 0.7998], ["Al", 0.2656, 0.7987, 0.8588], ["O", 0.0078, 0.019, 0.9613], ["O", 0.4866, 0.5188, 0.6407], ["N", 0.8093, 0.1256, 0.646], ["O", 0.7467, 0.499, 0.7419], ["O", 0.5417, 0.3875, 0.6935], ["O", 0.1684, 0.3834, 0.857], ["O", 0.5576, 0.7921, 0.8875], ["Al", 0.4515, 0.4708, 0.7105], ["Al", 0.9364, 0.0882, 0.6674], ["O", 0.3786, 0.1815, 0.9657], ["Al", 0.7288, 0.8127, 0.71], ["O", 0.8567, 0.7882, 0.7251], ["O", 0.7874, 0.951, 0.6857], ["O", 0.0508, 0.0078, 0.8851], ["O", 0.7868, 0.6416, 0.6423], ["Al", 0.5871, 0.6791, 0.765], ["Al", 0.7884, 0.7076, 0.8202], ["O", 0.6512, 0.8112, 0.6405], ["O", 0.489, 0.7298, 0.7867], ["O", 0.2919, 0.2716, 0.7211], ["Al", 0.8065, 0.3913, 0.8236], ["La", 0.817, 0.4423, 0.9284], ["N", 0.7199, 0.2315, 0.7001], ["La", 0.4224, 0.1134, 0.8321], ["O", 0.6143, 0.5759, 0.9066], ["Al", 0.1025, 0.3855, 0.8223], ["O", 0.615, 0.6546, 0.6919], ["Al", 0.7809, 0.2616, 0.6627], ["O", 0.0369, 0.355, 0.9117], ["Al", 0.799, 0.5404, 0.7785], ["Al", 0.208, 0.8395, 0.718], ["O", 0.9134, 0.6594, 0.8929], ["Al", 0.8808, 0.6451, 0.723], ["Al", 0.3446, 0.9499, 0.7717], ["O", 0.9333, 0.4517, 0.6468], ["O", 0.1756, 0.3416, 0.9621], ["Al", 0.9994, 0.5972, 0.8685], ["O", 0.2701, 0.9564, 0.8675], ["O", 0.463, 0.5199, 0.8528], ["O", 0.4841, 0.5191, 0.7471], ["O", 0.7632, 0.7475, 0.8548], ["N", 0.0538, 0.704, 0.7393], ["O", 0.0829, 0.3608, 0.7403], ["O", 0.7426, 0.069, 0.8751], ["Al", 0.6719, 0.6765, 0.9433], ["O", 0.3308, 0.1726, 0.6449], ["O", 0.0061, 0.1041, 0.7484], ["Al", 0.2283, 0.0668, 0.8859], ["O", 0.9952, 0.4705, 0.9606], ["O", 0.2, 0.8666, 0.9625], ["O", 0.0422, 0.2209, 0.6898], ["O", 0.0966, 0.7129, 0.8391], ["O", 0.5167, 0.8956, 0.6899], ["O", 0.1771, 0.3757, 0.6405], ["Al", 0.5984, 0.9093, 0.8588], ["Al", 0.4924, 0.2597, 0.6652], ["N", 0.434, 0.8757, 0.8412], ["O", 0.0333, 0.0159, 0.6475], ["La", 0.3243, 0.3125, 0.7801], ["O", 0.5234, 0.5203, 0.9603], ["N", 0.5268, 0.0425, 0.7872], ["O", 0.1712, 0.6354, 0.8816], ["O", 0.8792, 0.4198, 0.8755], ["O", 0.5044, 0.9633, 0.6417], ["O", 0.4281, 0.1147, 0.6888], ["O", 0.2277, 0.7454, 0.6895], ["La", 0.6914, 0.9957, 0.9283], ["Al", 0.6426, 0.6594, 0.6552], ["O", 0.3166, 0.6425, 0.7375], ["Al", 0.1894, 0.0099, 0.6619], ["Al", 0.1106, 0.2307, 0.7231], ["Al", 0.6779, 0.3678, 0.7145], ["O", 0.9981, 0.2087, 0.81], ["O", 0.2738, 0.066, 0.7552], ["La", 0.3517, 0.333, 0.9323], ["Al", 0.0222, 0.3295, 0.9482], ["Al", 0.334, 0.1324, 0.7208], ["O", 0.2696, 0.7569, 0.7851], ["Al", 0.6509, 0.9518, 0.661], ["O", 0.9318, 0.8728, 0.8113], ["O", 0.9822, 0.4407, 0.8229], ["O", 0.795, 0.8187, 0.9171]]}, "definitions": "The barrier for holes is the channel's valence edge less the insulator's, and that for electrons is the insulator's conduction edge less the channel's. By our own rule, the glass's valence edge passes over one filled level for every 20 anions, which in oxides usually puts it 0.2 to 0.7 eV under the highest, and with nitrogen can put it further. Its conduction edge passes over up to as many empty levels that are spread over fewer than ten atoms.", "run_times": ["r²SCAN and HSE06 on the channel's crystal (4 atoms): 11 s on 16 vCPUs (Intel Xeon).", "melt, quench and vibrations of the glass with PET-MAD, 6 runs (119 atoms): 2,115 to 2,986 s each on 4 vCPUs (AMD EPYC).", "r²SCAN relaxation of the glass in the DFT code, 6 runs (119 atoms): 198 to 490 s each on 16 vCPUs (AMD EPYC, Intel Xeon).", "levels of the glass in the DFT code, once with HSE06 and twice with dielectric-dependent PBE0, 6 runs (119 atoms): 225 to 954 s each on 16 vCPUs (AMD EPYC, Intel Xeon).", "melt and quench of the insulator on the channel with PET-MAD, 10 runs (298 atoms): 746 to 1,863 s each on 16 vCPUs (AMD EPYC, Intel Xeon).", "r²SCAN relaxation of the stack in the DFT code, 10 runs (388 atoms): 363 to 1,277 s each on 16 vCPUs (AMD EPYC, Intel Xeon)."]}